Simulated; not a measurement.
{"formula": "B8O", "space_group": "C2/m", "property": "effective masses", "method": {"name": "r²SCAN without spin–orbit coupling or phonons, as the bare bands' conductivity masses, averaged over each edge's carriers at 300 K", "program": "The DFT code and BoltzTraP2 26.3.1", "known_error": "In our tests against HSE06 with spin–orbit coupling, r²SCAN's mean masses were 8% off for the electrons of 12 semiconductors and 13% off for the holes of nine, which were mostly too light."}, "notes": ["A carrier's mass is the harmonic mean over directions.", "The distance to the next band is the least at one k-point, among the states within 0.1 eV of the edge.", "The calculated cell is nearly 4 copies of a smaller one. That folds the bands, so the next band can be the same one, brought from another wavevector.", "The remaining notes are on the crystal's structure and ground state.", "The gap in r²SCAN is typically 20 to 30% too narrow, by our tests."], "values": {"electron_mass_mₑ": 0.64, "electron_masses_by_direction_mₑ": {"along b": 0.42, "at 6° from a": 0.7, "at 6° from the normal to the ab plane": 1.1}, "electron_density_of_states_mass_mₑ": 1.9, "effective_density_of_conduction_states_at_300_K_per_cm3": 6.4e+19, "distance_to_the_next_conduction_band_eV": 0.16, "hole_mass_mₑ": 0.57, "hole_masses_by_direction_mₑ": {"at 25° from the normal to the ab plane": 0.38, "at 6° from [10−1]": 0.72, "along b": 0.8}, "hole_density_of_states_mass_mₑ": 0.82, "effective_density_of_valence_states_at_300_K_per_cm3": 1.9e+19, "distance_to_the_next_valence_band_eV": 0.0}, "structure": {"cell": {"a": 14.73, "b": 10.578, "c": 5.125, "beta": 92.62}, "sites": [["B", "4i", 0.0006, 0, 0.3353], ["B", "4i", 0.1058, 0, 0.8588], ["B", "4i", 0.3989, 0, 0.1227], ["B", "4i", 0.4998, 0, 0.6645], ["B", "8j", 0.031, 0.1307, 0.8576], ["B", "8j", 0.0307, 0.3682, 0.8593], ["B", "8j", 0.0836, 0.4168, 0.1685], ["B", "8j", 0.0857, 0.0833, 0.1616], ["B", "8j", 0.149, 0.2488, 0.6216], ["B", "8j", 0.1662, 0.1675, 0.3301], ["B", "8j", 0.1677, 0.3368, 0.3302], ["B", "8j", 0.2147, 0.1088, 0.6409], ["B", "8j", 0.2202, 0.382, 0.6402], ["B", "8j", 0.2493, 0.2462, 0.8355], ["O", "4i", 0.309, 0, 0.2363], ["O", "8j", 0.0597, 0.2499, 0.7387]], "relaxed_in": "r²SCAN", "starting_structure": "a calculated one from the Materials Project"}, "ground_state": {"method": "r²SCAN", "program": "dft", "energy_above_hull_meV_per_atom": 23, "magnetic_order": "none"}, "run_times": {"this_property": ["r²SCAN single point with band energies, 7 runs (54 atoms, 30 k-points): from 9 s (bands at 44 k-points) to 1.9 min (bands at 276 k-points) on 16 vCPUs, summing to 6.0 min.", "BoltzTraP2, band interpolation and Boltzmann transport (54 atoms, 8 bands, 799 irreducible k-points): 21 s on 4 vCPUs (AMD EPYC).", "Together these used 98 vCPU-minutes."]}}